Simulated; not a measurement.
{"formula": "Ba8ZrTi7O24", "space_group": "I4mm", "property": "barrier to an ion's migration", "of": {"ion": "O", "charge": -2, "mechanism": "vacancy", "path": "the easiest"}, "method": {"name": "r²SCAN in a supercell, on paths from nudged elastic bands in the learned potential PET-MAD", "program": "The DFT code, with UPET 0.3.1 and ASE 3.30 for the paths", "known_error": "For doubly charged ions in crystals without moments we have compared only four barriers with measurements, which plain r²SCAN missed by 0.1 to 0.3 eV, three of them too low."}, "notes": ["The barrier is the least energy, above the lowest form of one isolated vacancy, at which the hops that were found join into an endless path. The energy to make the vacancy, its binding to other defects, and zero-point motion are left out.", "The supercell has 80 atoms and repeats every 10.0 Å, with the crystal's lattice held. The vacancy is made by removing O²⁻, against a uniform background charge, so no polaron goes with it.", "The potential's own values come from structures that the learned potential PET-MAD relaxed and DFT didn't. The potential was trained on r²SCAN, and has no notion of charge.", "An element's sites are numbered in the order in which the structure lists them.", "Fixed settings of the search for hops, unless a run says otherwise: BFGS relaxes the defect's forms to 0.015 eV/Å or for 150 steps, whichever comes first. A band starts with 5 to 9 images between its ends, and has springs of 1 eV/Å² and the improved tangent. FIRE moves it to 0.3 eV/Å or for 25 steps, and then, with its top image climbing and looser limits for the others, to 0.04 eV/Å or for 80 steps. A band that passes a resting place is split there. A top image that hasn't settled is then moved on its own, by BFGS. A hop is given up if its ends relax to other places, if over 0.12 eV/Å is left on its top image, or if an atom jumps over 2.2 Å between images. In a larger cell BFGS relaxes each form and saddle to 0.01 eV/Å or for 110 steps, with a saddle kept from moving along its band. Any band still running 120 minutes into the search is stopped, and so is any relaxation at 180 minutes.", "Fixed settings of DFT's correction of a hop: it takes up to 10 quasi-Newton steps, which start from the potential's force constants and move no atom over 0.2 Å. They end once the next is predicted to change the energy by under 0.02 eV, or 0.06 after the last that is allowed, and that change is added. A saddle whose first forces reach 0.15 eV/Å (rms) is also tested by a step off it, if any step is left.", "The remaining notes are on the crystal's structure and ground state.", "The gap in r²SCAN is typically 20 to 30% too narrow, by our tests."], "caution": "Some of these results are doubtful; see the notes after them.", "structure": {"cell": {"a": 8.01, "c": 16.438}, "sites": [["Ba", "8c", 0.2455, 0.2455, 0], ["Ba", "8c", 0.2481, 0.2481, 0.2528], ["Zr", "2a", 0, 0, 0.6266], ["Ti", "2a", 0, 0, 0.1312], ["Ti", "2a", 0, 0, 0.3795], ["Ti", "2a", 0, 0, 0.8773], ["Ti", "4b", 0, 0.5, 0.1321], ["Ti", "4b", 0, 0.5, 0.381], ["O", "2a", 0, 0, 0.2433], ["O", "2a", 0, 0, 0.4918], ["O", "2a", 0, 0, 0.7503], ["O", "2a", 0, 0, 0.9914], ["O", "4b", 0, 0.5, 0.2431], ["O", "4b", 0, 0.5, 0.4911], ["O", "8d", 0.2487, 0, 0.1222], ["O", "8d", 0.2489, 0, 0.3712], ["O", "8d", 0.2512, 0, 0.8719], ["O", "8d", 0.2592, 0, 0.6199]], "relaxed_in": "r²SCAN", "starting_structure": "an ordered model of a disordered alloy, made by putting other elements into a structure from the Materials Project or the Crystallography Open Database and relaxing it with the learned potential PET-OMat"}, "values": {"barrier_eV": 0.8, "path_crosses_the_crystal": "in all three directions", "hops_calculated_in_DFT": [{"between": "O7 and O7", "length_Å": 2.82, "direction": "along ⟨110⟩", "saddle_above_the_lowest_form_eV": 0.48}, {"between": "O7 and O1", "length_Å": 2.82, "direction": "along ⟨201⟩", "saddle_above_the_lowest_form_eV": 0.67}, {"between": "O6 and O9", "length_Å": 2.79, "direction": "along ⟨201⟩", "saddle_above_the_lowest_form_eV": 0.74}, {"between": "O9 and O8", "length_Å": 2.83, "direction": "along ⟨110⟩", "saddle_above_the_lowest_form_eV": 0.76}, {"between": "O7 and O5", "length_Å": 2.83, "direction": "along ⟨201⟩", "saddle_above_the_lowest_form_eV": 0.8}, {"between": "O5 and O8", "length_Å": 2.91, "direction": "along ⟨201⟩", "saddle_above_the_lowest_form_eV": 0.8}, {"between": "O9 and O4", "length_Å": 2.81, "direction": "along ⟨201⟩", "saddle_above_the_lowest_form_eV": 0.8}, {"between": "O6 and O8", "length_Å": 2.82, "direction": "along ⟨201⟩", "saddle_above_the_lowest_form_eV": 0.81}, {"between": "O8 and O8", "length_Å": 2.82, "direction": "along ⟨110⟩", "saddle_above_the_lowest_form_eV": 0.85}, {"between": "O7 and O6", "length_Å": 2.95, "direction": "along ⟨201⟩", "saddle_above_the_lowest_form_eV": 0.86}, {"between": "O1 and O8", "length_Å": 2.9, "direction": "along ⟨201⟩", "saddle_above_the_lowest_form_eV": 0.87}, {"between": "O9 and O9", "length_Å": 2.85, "direction": "along ⟨110⟩", "saddle_above_the_lowest_form_eV": 0.99}], "energy_above_the_lowest_form_eV": {"O7": 0.0, "O6": 0.06, "O5": 0.06, "O9": 0.19, "O1": 0.22, "O4": 0.27, "O8": 0.28}, "neighbours_of_the_moving_ion": {"at_the_limiting_saddle": "1 Ti at 1.76 Å and 2 Ba at 2.51 Å", "nearest_other_atom_there": "O at 2.59 Å", "nearest_Ti_there_had_they_not_moved": "1.40 Å", "nearest_Ti_when_it_is_on_its_lattice_site": "1 at 1.82 Å"}, "by_the_learned_potential_alone": {"barrier_without_size_correction_eV": 0.9, "energies_along_the_limiting_hop_without_size_correction_eV": [0.01, 0.26, 0.69, 0.9, 0.74, 0.29, 0.01], "limiting_hop_bows_by_Å": 0.1}}, "ground_state": {"method": "r²SCAN", "program": "dft", "energy_above_hull_meV_per_atom": 5, "magnetic_order": "none"}, "notes_on_the_results": {"notes": ["In PET-MAD the perfect supercell is slightly unstable: relaxed from small random shifts, its atoms end up to 0.10 Å from their sites, and its energy falls by 2.6 meV per atom, or 0.21 eV in all. The hops are those of the distorted supercell, with one of each kind standing for the rest.", "As the potential relaxes it in this supercell, without DFT, the vacancy is lowest at O6. It is 0.01 eV higher at O5, 0.03 eV higher at O7, 0.16 eV higher at O9 and 0.20 eV higher at O1.", "The barrier isn't corrected for the strain between the defect and its periodic copies, which is often worth 0.1 eV. The potential's correction, from a cell of 320 atoms (16.0 Å), wasn't applied, since the potential is too far from r²SCAN here. By a sum over point charges, the charge's interaction with its copies makes the barrier too high by about 0.5 eV divided by the static permittivity, which wasn't calculated.", "On the potential's vacancy and saddle, r²SCAN found forces of 0.13 eV/Å (rms). Relaxing them in r²SCAN moved atoms by up to 0.05 Å. That took 1 step for the vacancy and 1 step for the saddle.", "Joining hops into one network in all three directions takes 0.80 eV, by a calculation that rests partly on structures which only the potential relaxed.", "In the supercell the potential has 0.90 eV for the saddle that limits its own easiest path, and on the same structures, with no atom moved, a second potential, PET-OMat, has 0.79 eV.", "The search follows a limited number of forms and hops, and can miss a lower path. Of 45 candidate hops, 14 were followed to a saddle."]}, "run_times": {"this_property": ["The learned potential PET-MAD, relaxations and nudged elastic bands for a vacancy's hops (79 atoms, at least 14 paths, minima and saddles relaxed again with 319 atoms): 14 min on 16 vCPUs (AMD EPYC).", "The learned potential PET-MAD, finite-difference Hessian to precondition DFT's steps, 19 runs (79 atoms): 71 to 96 s each on 4 vCPUs (AMD EPYC), summing to 27 min.", "r²SCAN single point, 41 runs (79 atoms, 1 k-point, charged cell): 18 to 28 s each on 4 vCPUs (AMD EPYC), summing to 15 min.", "Together these used 6.4 vCPU-hours."]}}